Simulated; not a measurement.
{"material": "amorphous SiO₂/largely crystalline HfO₂ with an oxide layer of 75% Be and 25% Ce", "family": "dipole layers between amorphous silica and largely crystalline hafnia", "design": {"dopant": "Be", "codopant": "Ce", "share": 25}, "added_cations_1e14_per_cm2": {"Be": 5.44, "Ce": 1.81}, "method": "Learned potentials made this structure. NEP89 quenched the two films, and PET-MAD relaxed them, and then, with every mass set to 25 u, melted the middle of the stack at 5000 K, held it at 3200 K for 4.5 ps, cooled it to 1400 K in 9 ps and then to 100 K, and relaxed it. r²SCAN at 500 eV (PAW, Γ point, dipole correction) then relaxed it for up to 12 steps, towards 0.12 eV/Å. Atoms tagged 0 stayed where the potentials put them, and those tagged 2 moved as one body. The undoped stacks' and crystalline oxides' values were calculated beforehand in the DFT code, with the same PAW files. A threshold shift is the vacuum step of a blank, which is the same stack with a layer of HfO₂, less this stack's.", "check_against_measurements": "This method missed its check: for six elements, differences between mean shifts were 0.32 V off, where 0.25 was allowed and predicting no change gives 0.44. That supports a large change's direction, and not its size. The other quantities are unchecked. No measured shift was compared for Be. No measured shift was compared for Ce.", "limits": "There is no silicon channel, gate metal or fixed charge, and the layer was put at the interface by hand. The potentials have no explicit long-range electrostatics. PET-MAD's energies favour large dipoles more than r²SCAN's do, so it probably exaggerates differences between layers. The slab's free faces can set its gap. The melt's height is fixed by an assumed volume for each oxide, which the added thickness mostly repeats.", "note": "This is one small glass. Its step scatters from glass to glass by 0.6 to 1.2 V, depending on the layer, so only the mean of many is a prediction. A state's shares are as the DFT code divides it among the atoms, and another division would give other shares.", "zero_of_the_shifts": "The blank only adds HfO₂ to HfO₂, which should shift nothing, yet its vacuum step lies 0.26 ± 0.05 V from that of the stack with no layer, for an unknown cause. So the zero of these shifts is unsure by about that much, and those from the blank were mostly more negative than the measured ones. This layer's mean shift is negative from the blank and positive from the stack with no layer, so the calculation doesn't show which way it moves a threshold.", "threshold_shift_of_all_cells_V": {"mean": -0.1, "standard_error": 0.067, "cells": 124, "mean_from_the_stack_with_no_layer": 0.153}, "r2SCAN": {"vacuum_step_hafnia_less_silica_eV": -1.264, "slab_gap_eV": 1.304, "highest_filled_state_shares": {"O": 0.95, "Si": 0.0, "Hf": 0.05, "Be": 0.0, "Ce": 0.0}, "lowest_empty_state_shares": {"O": 0.04, "Si": 0.0, "Hf": 0.0, "Be": 0.0, "Ce": 0.96}, "threshold_shift_V": -1.121, "largest_force_left_eV_per_angstrom": 0.796, "dopants": {"Be": {"effective_coordination_number": 3.08, "oxygen_bond_angstrom": 1.568, "share_of_its_oxygens_on_Si": 0.73, "share_of_its_oxygens_on_Hf": 0.33}, "Ce": {"effective_coordination_number": 3.17, "oxygen_bond_angstrom": 2.132, "share_of_its_oxygens_on_Si": 0.44, "share_of_its_oxygens_on_Hf": 0.56}}, "Si_O_Si_bridges": 38, "oxygens_on_one_Si": 20, "O_O_bonds": 0}, "structure_from_the_learned_potentials": {"cell_angstrom": [10.5, 10.5, 28.0], "elements": "O Si Si Si O O O Si O O O Si Si O Si O Si Si Si O Si O O Si O O O Si Si O O O O O Si O O Si O O Si O O O O Si O O Si O O O O Si O Si O O O Si Si O O Si O O O O O O O O Hf O O Hf O O O O Hf O O Hf Hf O Hf O O O Hf O Hf O O O O O Hf O Hf O O O Hf O O Hf O O Hf Hf O O Hf O O O O Hf Hf O O O O Hf O Hf O O Hf O O O Hf O O O Hf O Hf O O Hf Be Be Be O O Ce O Be O O O O O Be O Ce O Be", "tags": "111000111110010001101110010110011100010110000011001010110000011100100001212122111212211222111112212121112212111121222211221111222212112222221121111111111111111111", "positions_angstrom": [[2.158, 10.162, 13.053], [4.772, 4.52, 11.228], [6.545, 7.215, 9.112], [1.159, 3.825, 5.948], [6.919, 7.622, 5.964], [6.469, 1.469, 6.186], [10.171, 3.95, 9.807], [9.494, 2.596, 10.55], [1.406, 3.739, 17.146], [7.203, 0.253, 11.416], [1.053, 5.124, 12.268], [8.874, 3.632, 6.274], [10.361, 4.846, 8.449], [3.181, 1.492, 10.572], [3.841, 4.795, 5.752], [1.033, 4.197, 7.535], [7.846, 0.888, 6.863], [7.133, 1.042, 9.959], [4.11, 0.257, 9.926], [4.77, 3.497, 5.353], [7.398, 5.732, 11.484], [10.066, 1.139, 10.076], [0.039, 8.712, 12.662], [8.081, 8.376, 6.848], [1.217, 0.791, 8.185], [4.297, 1.106, 12.93], [1.856, 8.238, 7.366], [10.318, 8.019, 14.16], [0.476, 10.492, 9.385], [8.982, 2.022, 6.567], [10.392, 9.069, 8.818], [6.711, 6.897, 12.471], [5.617, 8.031, 10.113], [7.279, 0.047, 17.086], [2.26, 1.358, 7.082], [3.602, 4.779, 7.351], [3.718, 9.927, 8.576], [10.299, 3.8, 17.081], [2.317, 4.683, 5.16], [7.904, 2.474, 10.228], [3.367, 2.121, 12.06], [7.567, 8.204, 8.407], [1.594, 2.268, 5.934], [10.159, 4.002, 5.322], [4.715, 6.122, 5.43], [6.066, 3.047, 6.236], [4.115, 5.932, 11.533], [5.521, 1.017, 9.672], [0.318, 7.854, 7.841], [0.245, 6.421, 8.615], [1.358, 9.895, 10.598], [8.157, 9.908, 6.307], [7.314, 5.249, 14.534], [4.162, 3.597, 8.294], [9.88, 2.945, 12.08], [2.482, 6.304, 15.074], [7.372, 3.883, 5.712], [3.384, 2.216, 7.895], [7.768, 0.681, 8.448], [3.17, 9.232, 7.199], [5.41, 7.195, 6.44], [4.182, 4.016, 9.815], [7.465, 6.176, 9.924], [1.479, 9.13, 12.0], [5.585, 6.609, 7.955], [2.811, 0.039, 6.306], [4.002, 9.691, 11.15], [9.612, 7.793, 6.721], [8.996, 4.578, 7.596], [4.389, 8.449, 6.508], [5.712, 3.369, 7.808], [2.318, 7.725, 11.897], [4.202, 10.461, 22.412], [9.432, 4.99, 17.922], [5.675, 10.462, 21.027], [2.621, 10.494, 18.584], [2.91, 8.719, 22.784], [8.195, 6.961, 20.832], [4.784, 9.132, 13.32], [7.023, 8.464, 19.185], [3.726, 3.049, 15.562], [8.198, 3.462, 20.833], [4.704, 4.729, 15.969], [4.202, 3.462, 22.414], [6.786, 5.215, 21.318], [2.173, 6.502, 16.641], [8.102, 3.449, 18.756], [5.67, 6.963, 21.024], [0.103, 1.711, 22.835], [0.103, 8.713, 22.837], [5.879, 1.454, 17.382], [2.12, 1.816, 15.242], [7.821, 3.552, 15.1], [2.058, 8.645, 19.105], [1.608, 5.288, 19.245], [2.949, 10.463, 20.826], [5.35, 8.711, 22.84], [1.931, 1.748, 19.254], [9.454, 3.462, 22.415], [5.864, 8.905, 15.454], [1.536, 5.216, 21.312], [3.959, 2.529, 17.512], [0.11, 9.133, 15.28], [9.782, 3.747, 15.52], [1.54, 1.714, 21.311], [0.418, 6.965, 21.022], [6.966, 3.431, 16.985], [6.79, 1.712, 21.32], [4.086, 5.078, 18.703], [7.006, 5.208, 19.118], [6.059, 8.824, 17.405], [8.378, 7.027, 18.649], [5.674, 3.463, 21.027], [9.378, 0.917, 15.259], [1.539, 8.714, 21.31], [0.423, 10.464, 21.021], [0.101, 5.213, 22.837], [5.348, 5.213, 22.84], [8.84, 5.41, 12.066], [2.652, 3.587, 18.727], [9.452, 6.963, 22.414], [8.2, 10.456, 20.834], [1.068, 0.056, 17.381], [3.742, 7.163, 14.57], [4.604, 7.375, 17.774], [9.779, 10.092, 16.83], [2.947, 3.464, 20.83], [9.457, 10.46, 22.413], [8.161, 5.215, 22.788], [8.163, 1.714, 22.789], [4.695, 7.777, 11.78], [2.907, 5.218, 22.783], [6.765, 1.964, 19.141], [4.19, 3.492, 12.308], [6.788, 8.712, 21.317], [2.943, 6.972, 20.828], [0.422, 3.465, 21.022], [2.911, 1.715, 22.783], [4.199, 6.964, 22.412], [5.351, 1.712, 22.84], [2.78, 6.803, 18.551], [9.486, 8.412, 17.865], [8.161, 8.712, 22.79], [5.614, 5.548, 17.475], [4.737, 8.318, 14.65], [10.105, 4.537, 12.022], [3.722, 10.17, 12.722], [6.358, 4.482, 11.431], [2.519, 4.725, 14.482], [6.499, 0.458, 13.541], [5.351, 1.854, 15.409], [1.506, 6.548, 12.553], [9.619, 2.5, 17.867], [4.587, 10.359, 17.878], [7.089, 6.949, 17.108], [1.968, 2.63, 12.72], [7.391, 2.23, 13.657], [7.708, 6.549, 13.813], [8.876, 7.408, 14.254], [0.564, 1.28, 14.12], [1.135, 6.914, 14.156], [1.928, 4.178, 13.112]]}, "structure_after_r2SCAN": {"cell_angstrom": [10.5, 10.5, 28.0], "elements": "O Si Si Si O O O Si O O O Si Si O Si O Si Si Si O Si O O Si O O O Si Si O O O O O Si O O Si O O Si O O O O Si O O Si O O O O Si O Si O O O Si Si O O Si O O O O O O O O Hf O O Hf O O O O Hf O O Hf Hf O Hf O O O Hf O Hf O O O O O Hf O Hf O O O Hf O O Hf O O Hf Hf O O Hf O O O O Hf Hf O O O O Hf O Hf O O Hf O O O Hf O O O Hf O Hf O O Hf Be Be Be O O Ce O Be O O O O O Be O Ce O Be", "tags": "111000111110010001101110010110011100010110000011001010110000011100100001212122111212211222111112212121112212111121222211221111222212112222221121111111111111111111", "positions_angstrom": [[2.316, 9.936, 13.097], [4.817, 4.399, 11.267], [6.572, 7.173, 9.101], [1.159, 3.825, 5.948], [6.919, 7.622, 5.964], [6.469, 1.469, 6.186], [10.145, 3.959, 9.808], [9.486, 2.571, 10.567], [1.967, 3.415, 17.02], [7.271, -0.038, 11.198], [1.175, 4.975, 12.33], [8.874, 3.632, 6.274], [10.361, 4.846, 8.449], [3.231, 1.398, 10.654], [3.841, 4.795, 5.752], [1.033, 4.197, 7.535], [7.846, 0.888, 6.863], [7.151, 0.971, 9.927], [4.157, 0.19, 9.951], [4.77, 3.497, 5.353], [7.408, 5.781, 11.462], [10.077, 1.141, 10.056], [0.213, 8.418, 12.701], [8.081, 8.376, 6.848], [1.217, 0.791, 8.185], [4.471, 0.945, 13.015], [1.856, 8.238, 7.366], [10.701, 7.674, 14.192], [0.496, 10.481, 9.405], [8.982, 2.022, 6.567], [10.392, 9.069, 8.818], [6.576, 6.874, 12.347], [5.513, 7.828, 10.082], [7.899, -0.357, 17.001], [2.26, 1.358, 7.082], [3.602, 4.779, 7.351], [3.718, 9.927, 8.576], [10.874, 3.507, 16.924], [2.317, 4.683, 5.16], [7.888, 2.389, 10.313], [3.501, 1.946, 12.155], [7.567, 8.204, 8.407], [1.594, 2.268, 5.934], [10.159, 4.002, 5.322], [4.715, 6.122, 5.43], [6.066, 3.047, 6.236], [4.034, 5.699, 11.722], [5.535, 0.999, 9.687], [0.318, 7.854, 7.841], [0.245, 6.421, 8.615], [1.335, 9.872, 10.67], [8.157, 9.908, 6.307], [8.019, 4.412, 14.254], [4.162, 3.597, 8.294], [9.919, 2.984, 12.046], [2.932, 6.069, 14.983], [7.372, 3.883, 5.712], [3.384, 2.216, 7.895], [7.768, 0.681, 8.448], [3.17, 9.232, 7.199], [5.41, 7.195, 6.44], [4.184, 3.95, 9.845], [7.584, 6.216, 9.921], [1.571, 8.989, 11.984], [5.585, 6.609, 7.955], [2.811, 0.039, 6.306], [4.11, 9.627, 11.174], [9.612, 7.793, 6.721], [8.996, 4.578, 7.596], [4.389, 8.449, 6.508], [5.712, 3.369, 7.808], [2.442, 7.618, 11.727], [4.807, 10.111, 22.204], [9.99, 4.69, 17.726], [6.279, 10.112, 20.819], [3.155, 10.144, 18.321], [3.514, 8.368, 22.576], [8.8, 6.61, 20.625], [4.924, 8.953, 13.311], [7.543, 8.089, 18.985], [4.594, 2.763, 15.14], [8.803, 3.111, 20.626], [5.36, 4.474, 15.654], [4.807, 3.111, 22.207], [7.391, 4.864, 21.11], [2.624, 6.256, 16.548], [8.661, 3.113, 18.56], [6.274, 6.612, 20.817], [0.708, 1.361, 22.627], [0.708, 8.362, 22.629], [6.466, 1.136, 17.223], [3.088, 1.459, 15.401], [8.524, 2.731, 14.911], [2.607, 8.328, 18.898], [2.237, 4.919, 19.055], [3.554, 10.112, 20.618], [5.955, 8.36, 22.632], [2.593, 1.399, 19.02], [10.059, 3.111, 22.207], [6.418, 8.63, 15.225], [2.141, 4.866, 21.105], [4.744, 2.349, 17.207], [0.279, 8.864, 15.267], [10.462, 3.341, 15.357], [2.144, 1.363, 21.104], [1.023, 6.615, 20.814], [7.609, 3.005, 16.795], [7.394, 1.361, 21.112], [4.696, 4.773, 18.473], [7.581, 4.878, 18.902], [6.599, 8.461, 17.208], [8.935, 6.644, 18.479], [6.279, 3.112, 20.82], [9.862, 0.784, 15.422], [2.143, 8.364, 21.102], [1.028, 10.113, 20.813], [0.706, 4.863, 22.63], [5.952, 4.863, 22.633], [8.89, 5.447, 12.099], [3.311, 3.246, 18.48], [10.057, 6.612, 22.206], [8.805, 10.105, 20.626], [1.54, -0.204, 17.1], [4.216, 6.891, 14.486], [5.149, 7.038, 17.513], [10.099, 9.79, 16.908], [3.552, 3.114, 20.623], [10.062, 10.109, 22.206], [8.766, 4.864, 22.58], [8.768, 1.364, 22.581], [4.704, 7.571, 11.796], [3.512, 4.868, 22.576], [7.346, 1.592, 18.958], [4.447, 3.248, 12.336], [7.393, 8.362, 21.11], [3.548, 6.621, 20.62], [1.027, 3.114, 20.814], [3.516, 1.365, 22.575], [4.804, 6.614, 22.205], [5.956, 1.361, 22.632], [3.361, 6.473, 18.392], [10.099, 8.084, 17.884], [8.766, 8.361, 22.583], [6.208, 5.209, 17.238], [5.21, 8.041, 14.522], [10.234, 4.49, 11.897], [3.883, 10.003, 12.739], [6.406, 4.507, 11.336], [2.88, 4.517, 14.41], [6.818, -0.043, 13.321], [6.254, 1.574, 15.144], [1.864, 6.341, 12.462], [10.216, 2.209, 17.752], [5.114, 10.053, 17.636], [7.655, 6.632, 16.894], [2.139, 2.434, 12.927], [8.165, 1.375, 13.454], [8.709, 5.663, 13.732], [9.463, 6.758, 14.395], [1.312, 0.895, 14.71], [1.646, 6.794, 14.101], [1.975, 3.985, 13.241]]}, "run_times": ["melt and quench of 2 cells with the learned potential PET-MAD, 64 runs (162 atoms): 1,854 to 4,591 s each on 4 vCPUs (AMD EPYC, Intel Xeon).", "r²SCAN relaxation, 128 runs (162 atoms): 320 to 6,192 s each on 16 vCPUs (AMD EPYC, Intel Xeon).", "HSE06 single point, 4 runs (162 atoms): 455 to 1,738 s each on 16 vCPUs (AMD EPYC, Intel Xeon)."]}